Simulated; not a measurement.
{"formula": "Cs2GaNpBr6", "space_group": "C2/m", "property": "orbital make-up of the electronic states", "method": {"name": "r²SCAN+U (U = 1 eV on Np), with Löwdin's projections of the states", "program": "dft", "known_error": "We haven't tested it with a U on an f shell, and without a U another choice of orbitals often changes a share by 10 to 60% of itself, and typically moves a centre by 0.1 eV, or by 0.3 for an early metal's d and 0.7 for a metal's p."}, "notes": ["The DFT code projects the states on free atoms' orbitals, made orthogonal by Löwdin's method, and our own script averages over energy, so counts and shares are approximate.", "A shell's centre is the mean energy of the middle 80% of its filled states, over all its element's atoms, and its marks are the means around their 10% and 90% points. Its count includes its share of the bonds, so a formally empty shell has one too.", "Energies are from the valence-band top, and states are counted down to −12 eV, or −17 for Cs 5p, Ga 4s, Ga 4p, Np 6d and Br 4p. A shell may have gaps between its marks, so its centre is a mean and needn't be a level. Weight in a distant band can pull a mark far out, and the centre too.", "The U lowers the filled states of the shell that it acts on and raises the empty ones, so these figures depend on its size.", "In reality the 5f states of Np are much changed by spin–orbit coupling and by correlation, which are left out, so their figures are only a rough guide.", "The shares of the highest filled and the lowest empty state are means over any states that are degenerate with them. Those within 0.3 eV can differ, since a flatter band nearby can outweigh that state.", "The rest of the states lies in shells that aren't named, such as most elements' outer s, or in no orbital, as between the atoms. Most metals' empty p shells aren't projected on, so their neighbours' counts and shares take in part of that weight.", "The empty d shell of Cs isn't projected on, so the other atoms' shares take in part of that weight.", "The d shell of Np is wide enough to take in part of the neighbours' states, so its weight in the filled states can be too high.", "These states are calculated without spin–orbit coupling, which would split Br 4p and Cs 5p.", "The remaining notes are on the crystal's structure and ground state.", "The ground state's moments on neptunium are the spins alone, without the orbital moments that spin–orbit coupling brings. The real moments on neptunium, and their order, may be quite different, or they may vanish.", "r²SCAN+U can choose the wrong magnetic order, or give one to a crystal that really has none."], "caution": "The crystal's structure or ground state is in some doubt; see the notes after the results.", "values": {"filled_shells": {"Cs 5p": {"electrons_per_atom": 6.0, "centre_eV": -8.28, "lower_mark_eV": -8.3, "upper_mark_eV": -8.2}, "Ga 4s": {"electrons_per_atom": 1.9, "centre_eV": -3.5, "lower_mark_eV": -5.4, "upper_mark_eV": -0.8}, "Ga 4p": {"electrons_per_atom": 0.9, "centre_eV": null, "lower_mark_eV": null, "upper_mark_eV": -2.7}, "Np 6d": {"electrons_per_atom": 1.8, "centre_eV": null, "lower_mark_eV": null, "upper_mark_eV": -2.4}, "Np 5f": {"electrons_per_atom": 4.2, "centre_eV": -0.55, "lower_mark_eV": -2.1, "upper_mark_eV": -0.2}, "Br 4p": {"electrons_per_atom": 5.5, "centre_eV": -2.65, "lower_mark_eV": -3.7, "upper_mark_eV": -1.9}}, "shares_within_0.3_eV_of_the_valence_band_top_percent": {"Np 5f": 77, "Br 4p": 18, "Ga 4s": 4, "Ga 4p": 1, "the rest": 1}, "shares_within_0.3_eV_of_the_conduction_band_bottom_percent": {"Np 5f": 93, "Ga 4p": 2, "Br 4p": 2, "Np 6d": 1, "the rest": 2}, "shares_of_the_highest_filled_state_percent": {"Np 5f": 57, "Br 4p": 29, "Ga 4s": 13, "the rest": 1}, "shares_of_the_lowest_empty_state_percent": {"Np 5f": 91, "Ga 4p": 6, "Br 4p": 1, "the rest": 2}, "other_spins_edge_below_the_valence_band_top_eV": 0.64, "other_spins_edge_above_the_conduction_band_bottom_eV": 0.69, "top_and_bottom_have_opposite_spins": false}, "structure": {"cell": {"a": 14.379, "b": 8.144, "c": 8.478, "beta": 125.95}, "sites": [["Cs", "4i", 0.2542, 0, 0.7608], ["Ga", "2a", 0, 0, 0], ["Np", "2d", 0, 0.5, 0.5], ["Br", "4i", 0.2568, 0, 0.3312], ["Br", "8j", 0.0427, 0.2537, 0.7823]], "relaxed_in": "r²SCAN+U (U = 1 eV on Np)", "starting_structure": "a calculated one from the Alexandria database"}, "ground_state": {"method": "r²SCAN+U", "program": "dft", "energy_above_hull_meV_per_atom": 56, "magnetic_order": "ferromagnetic", "kind_of_order_is_decided_in_this_method": false}, "notes_on_the_results": {"notes": ["Part of Ga 4p lies far down, among the s bands, which pull its lower mark down to −14.8 eV, and can pull its centre too, which comes out at −5.13 eV, so neither is given as a value.", "Part of Np 6d lies far down, among the s bands, which pull its lower mark down to −14.9 eV, and can pull its centre too, which comes out at −4.69 eV, so neither is given as a value.", "The highest energy at which Cs 5p holds most of the states is −8.20 eV, and the next band begins 2.60 eV above that.", "The remaining notes are on the crystal's structure and ground state.", "The crystal's relaxation moved far from the starting structure.", "The crystal's relaxation began in space group Immm with 10 atoms in the primitive cell, and didn't keep that symmetry.", "The magnetic order is undecided, since the lowest states are too close to rank with confidence. The spins lie 8.1 Å or more apart and hardly couple, so they would be paramagnetic at all but the lowest temperatures.", "The gap depends on the order: in r²SCAN+U and on the same k-points, another state, with opposed spins and no net moment, has a gap that is 0.12 eV wider.", "The electrons with a U may settle in several states, and this is the lowest that a search found in this cell. An order of f orbitals can distort a crystal far more here than it really does."]}, "run_times": {"this_property": ["r²SCAN+U single point with density of states (10 atoms, 5×5×5 k-mesh, 10×10×10 k-mesh for the density of states, spin-polarised): 2.5 min on 16 vCPUs (Intel Xeon)."]}}